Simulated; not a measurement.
{"formula": "Nb3SeBr6Cl", "space_group": "P3m1", "property": "one free layer's structure and bands, and the energy to peel it off the crystal", "method": {"name": "r²SCAN+rVV10", "program": "dft", "known_error": "In our tests its exfoliation energies lay within the wide scatter of measurements for three crystals and 35% under the one measurement for a fourth, the gaps of 11 monolayers were on average a fifth narrower than tunnelling spectra give on a substrate (which itself narrows them), and the ionisation energies of three dichalcogenides were within 0.15 eV of the usual values on a substrate, so that with the narrow gaps their affinities came out 0.4 to 0.6 eV too large, while wide-gap BN's ionisation energy was 1.5 eV too small."}, "notes": ["A layer's two faces differ, and the crystal's layers all point one way, so the free layer's energy includes that of the field across it, which the crystal lacks.", "The layer is polar, so its ionisation energies and affinities are for its lower face and then its upper one, by the heights in its structure.", "The layer's values leave out spin–orbit coupling.", "The shortest contact between the crystal's layers is Se–Br.", "The layer was relaxed with about 14 Å of vacuum between its images, keeping its symmetry, and wasn't tested for distortions or unstable vibrations. Its cell is converged to about 0.3% by its stress, with any steps made between relaxations in fixed cells.", "The space group and the ground state are the bulk crystal's, as are the sizes of the errors in the later notes, though their warnings about the method hold for the layer too."], "caution": "Some of these results are doubtful; see the notes after them.", "values": {"exfoliation_energy_meV_per_Å2": 16.3, "exfoliation_energy_meV_per_atom": 64, "layer_band_gap_eV": 0.98, "layer_gap_is_direct": true, "layer_valence_top_at": "M", "layer_conduction_bottom_at": "M", "layer_ionisation_energy_eV": [5.25, 5.92], "layer_electron_affinity_eV": [4.28, 4.95], "layer_step_in_vacuum_level_eV": 0.67, "layer_magnetic_order": "none", "layer_thickness_between_outermost_nuclei_Å": 3.59, "layer_strain_when_freed_percent": 0.0, "layer_spacing_in_the_crystal_Å": 6.44, "shortest_contact_between_layers_Å": 3.56}, "structure": {"free_layer": {"layer_group_in_its_standard_setting": "p3m1", "cell": {"a": 7.079, "b": 7.079, "gamma": 120.0}, "columns": ["element", "x", "y", "height_Å"], "atoms": [["Nb", 0.2736, 0.1368, -0.082], ["Nb", 0.8632, 0.1368, -0.082], ["Nb", 0.8632, 0.7264, -0.082], ["Se", 0.0, 0.0, 1.796], ["Br", 0.1691, 0.3382, -1.796], ["Br", 0.1691, 0.8309, -1.796], ["Br", 0.6618, 0.8309, -1.796], ["Br", 0.005, 0.5025, 1.351], ["Br", 0.4975, 0.5025, 1.351], ["Br", 0.4975, 0.995, 1.351], ["Cl", 0.6667, 0.3333, -1.336]], "relaxed_in": "r²SCAN+rVV10"}, "bulk_crystal": {"cell": {"a": 7.079, "c": 6.443}, "sites": [["Nb", "3d", 0.1369, 0.8631, 0], ["Se", "1a", 0, 0, 0.29], ["Br", "3d", 0.5018, 0.4982, 0.2259], ["Br", "3d", 0.83, 0.17, 0.7372], ["Cl", "1b", "1/3", "2/3", 0.8051]], "relaxed_in": "r²SCAN+rVV10", "starting_structure": "a calculated one, made by putting other elements into a structure from the Materials Project or the Crystallography Open Database and relaxing it with the learned potential PET-OMat"}}, "ground_state": {"method": "r²SCAN+rVV10", "program": "dft", "energy_above_hull_meV_per_atom": 9, "magnetic_order": "none"}, "notes_on_the_results": {"notes": ["Where the edges lie is less sure than the gap, since other valleys may come close.", "The layer's gap in HSE06 isn't given, since that is set up only for a layer with a gap of its own whose two faces' vacuum levels differ by under 0.5 eV.", "The remaining notes are on the crystal's structure and ground state.", "At its size, the gap in r²SCAN+rVV10 is typically 20 to 40% too narrow, by our tests, and can be under half the real one."]}, "run_times": {"this_property": ["r²SCAN+rVV10 single point, 6 runs (11 atoms): from 24 s (25 k-points, cell with vacuum) to 53 s (150 k-points) on 4 vCPUs (Intel Xeon), summing to 3.4 min.", "r²SCAN+rVV10 single point, 4 runs (11 atoms, 150 k-points): 8 to 22 s each on 16 vCPUs, summing to 57 s.", "r²SCAN+rVV10 relaxation in a fixed cell (11 atoms, 25 k-points, cell with vacuum, 5 steps): 10 s on 16 vCPUs (AMD EPYC).", "r²SCAN+rVV10 single point with band energies (11 atoms, 25 k-points, bands at 34 k-points, cell with vacuum): 8 s on 16 vCPUs (AMD EPYC).", "r²SCAN+rVV10 single point with band energies (11 atoms, 25 k-points, bands at 12 k-points, cell with vacuum): 21 s on 4 vCPUs (Intel Xeon).", "Together these used 35 vCPU-minutes."]}}